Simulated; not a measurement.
{"formula": "Ba2AgAu3In4", "space_group": "P-4m2", "property": "optical response and colour of a metal", "method": {"name": "r²SCAN", "program": "dft", "known_error": "In our tests on 21 metals, its reflectance near 633 nm missed the measured one by 4 percentage points in the median, but by 19 to 28 in copper, TiN and AuAl₂, and in an earlier test by 38 in VN."}, "notes": ["The spectrum is that of independent particles, without local fields or spin–orbit coupling. The free electrons' damping isn't calculated, but taken as 0.1 eV. The transitions between bands are smeared by 0.1 eV, and their lifetimes, which would smooth peaks and dips, are left out.", "A reflectance is a flat surface's at normal incidence, and the colour is that of its mirror reflection in daylight. They and ε are means over polarisations. The film is free-standing and has that mean ε, and the sunlight is AM1.5G. The sphere is far smaller than the wavelength, and a value for a range is a mean over photon energy.", "r²SCAN puts the filled d bands of Au too high, so any transitions from them begin too low, in a true metal by some tenths of an eV.", "The lowest plasmon is taken as the first energy at which ε₁ rises through zero with an ε₂ under 2, or under 5 if that zero is sharp. The strongest peak of energy loss can lie far higher. Over 8 eV ε₁ often grazes zero, so the plasmon can be many eV wide, and another zero could have counted. Its energy hasn't been tested against measurement."], "structure": {"cell": {"a": 4.876, "c": 11.106}, "sites": [["Ba", "2g", 0, 0.5, 0.2464], ["Ag", "1a", 0, 0, 0], ["Au", "1b", 0.5, 0.5, 0], ["Au", "2g", 0, 0.5, 0.6293], ["In", "1c", 0.5, 0.5, 0.5], ["In", "1d", 0, 0, 0.5], ["In", "2g", 0, 0.5, 0.878]], "relaxed_in": "r²SCAN", "starting_structure": "a calculated one from the Alexandria database"}, "values": {"unscreened_plasma_energy_of_free_electrons_eV": 4.28, "least_unscreened_plasma_energy_over_polarisations_eV": 3.58, "polarisation_of_plasmon_and_onset": "across c", "lowest_plasmon_eV": 9.8, "interband_onset_eV": null, "reflectance_percent": {"450 nm": 60, "550 nm": 66, "633 nm": 69, "650 nm": 69}, "permittivity_at_633_nm": {"ε1": -13, "ε2": 17}, "interband_ε2": {"0.5 eV": 64, "0.75 eV": 31, "1 eV": 28, "1.25 eV": 27, "1.5 eV": 26, "2 eV": 15, "3 eV": 5.6, "5 eV": 5.9}, "plasmonic_quality_−ε1/ε2_at_633_nm": 0.76, "colour_CIELAB": {"L*": 85, "a*": 0, "b*": 5, "C*": 5}, "sunlight_absorbed_by_an_opaque_piece_percent": 35, "daylight_through_a_10_nm_film_percent": 31, "width_of_hyperbolic_range_eV": 0.0, "absorption_of_a_small_sphere_in_water_um2_per_um3": {"400 to 700 nm": 27, "700 to 1350 nm": 5.0}, "mean_interband_ε2_from_800_to_2500_nm": 31}, "ground_state": {"method": "r²SCAN", "program": "dft", "energy_above_hull_meV_per_atom": 12, "magnetic_order": "none"}, "notes_on_the_results": {"notes": ["The free electrons' plasma energy is 4.28 eV (4.6 across c and 3.6 along c). The plasmon is given for light polarised across c, where the crystal conducts best. With the transitions between bands, the lowest plasmon lies at 9.80 eV, where that polarisation's ε₁ rises through zero and ε₂, with the free electrons' part, is 1.3.", "For light polarised across c, the ε₂ of the transitions between bands is already over 1 at 0.3 eV, the lowest energy that is looked at, so no onset is given. A clear window, in which it stays under 1 just above the plasmon, is looked for only where the plasmon lies under 5 eV.", "The absorption of a small sphere of it in water has no strong, clear peak between 0.5 and 5 eV, but rises to 75 μm² per μm³ by 5 eV. The sphere's plasmon needs ε₁ near −3.5 and a small ε₂.", "From 3.27 eV to 3.86 eV, ε₁ is negative for one polarisation and positive for another. But to count as hyperbolic it has to be larger in size than ε₂ in both, and no such range is 0.05 eV wide. Within that stretch it comes nearest at 3.64 eV, where ε is −1.9 + 5.4i across c and 1.8 + 6.6i along c."]}, "run_times": {"this_property": ["r²SCAN single point with independent-particle optics (10 atoms, 256 k-points, 128-point k-mesh for the optics, 161 bands, k·p interpolation between the k-points): 2.6 min on 4 vCPUs (AMD EPYC)."]}}